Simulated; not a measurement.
{"material": "amorphous Zr₃₂Ta₂₇Al₂₆Hf₁₅ oxide", "nominal_atomic_percent": {"Al": 8.65, "Hf": 4.99, "O": 66.72, "Ta": 8.99, "Zr": 10.65}, "how_its_cells_were_made": "The learned potential PET-MAD-S 1.6 cooled 6 melts of about 102 atoms (starting temperature 4200 to 4500 K) at 92 to 99 K/ps, with its pressure corrected to DFT's, to 45% of their starting temperature, and then to 300 K in a few ps. VASP, in r²SCAN+rVV10 without spin, then relaxed each glass's atoms and volume at 0 K. Springs kept the hot anions from pairing. So fast a quench leaves more disorder than a real glass has, and the composition may really crystallise or unmix.", "cells": 6, "density": {"method": "The volume that VASP's r²SCAN+rVV10 gave after the learned potential's quench.", "known_error": "It was 4% from the measured density (root mean square) in 45 oxide glasses and dense films.", "g_per_cm3": 6.5}, "thermal_conductivity": {"method": "Calculated by the harmonic theory of Allen and Feldman, in r²SCAN+rVV10 without spin, by our plane-wave PAW DFT code. That relaxed each cell's atoms again at its volume, to 0.003 eV/Å, and found its force constants by perturbation theory, at 500 eV and Γ. They were interpolated to 4×4×4 wavevectors, with the long-ranged forces of the Born charges. A mode's diffusivity sums its couplings to the others by the heat flux, and we gave that sum's delta function a Gaussian's standard deviation of 1.2 meV, which is four spacings of the lower half of the modes. The modes have Bose–Einstein statistics, and the structure is frozen at every temperature. Anharmonicity, the long free paths of sound waves, any electrons' heat and a film's interfaces are left out.", "known_error": "It usually reads low, and it failed its check on films. For about 55 bulk oxide glasses at room temperature, it gave a median 0.8 of the measured value, and 0.65 to 1.1 for eight in ten. About a quarter of those were measured as diffusivities, which we multiplied by our own heat capacities. For 19 oxide and nitride films the median was 0.8 too, but that range was 0.5 to 1.6, and it predicted the changes between one laboratory's films no better than assuming none. In–Zn and In–Ga–Zn oxides read 0.45 to 0.75, and no oxide of Hf or Zr could be checked. Other temperatures are nearly unchecked, and the cold values can be much lower still, as Si₃N₄'s was at 100 K.", "numerical_tests": "In tests on three to fourteen oxide cells each, other k-points, a higher cutoff or HSE06 moved the value at 300 K by under 2%. Twice the atoms moved Al₂O₃'s by 2%, and SiO₂'s by −1 ± 8%. VASP's force constants, with our own sum, agreed within 3% in two cells.", "cautions": ["Some of these results are doubtful; see the notes after them."], "at_300_k_w_per_m_k": 0.874, "its_standard_error_over_the_cells": 0.02, "by_cell_at_300_k_w_per_m_k": {"1": 0.789, "2": 0.921, "3": 0.88, "4": 0.882, "5": 0.913, "6": 0.862}, "thermal_diffusivity_at_300_k_mm2_per_s": 0.356, "by_temperature_w_per_m_k": {"100 K": 0.404, "150 K": 0.576, "200 K": 0.707, "250 K": 0.804, "300 K": 0.874, "400 K": 0.966, "500 K": 1.02, "600 K": 1.05}, "notes_on_the_results": {"cautions": ["In cells 2 and 4, some interpolated modes away from Γ are imaginary, and are left out."]}}, "minimum_thermal_conductivity": {"method": "Cahill and Pohl's formula, for comparison, with the speeds of sound from Voigt's averages of VASP's r²SCAN+rVV10 elastic constants. For those a learned potential proposed how the ions follow a strain.", "known_error": "For about 75 oxides and nitrides, the value at 300 K was a median 1.0 times the measured one, and 0.7 to 1.6 for eight in ten. Such cells' Young's moduli average about a fifth under the measured ones, so the speeds are probably a tenth low.", "longitudinal_and_transverse_speeds_km_per_s": [5.08, 2.74], "at_300_k_w_per_m_k": 0.98, "at_high_temperature_w_per_m_k": 1.1}, "thermodynamics": {"method": "Our harmonic sums over the same r²SCAN+rVV10 modes of our DFT code, at constant volume.", "known_error": "They weren't checked against measurements. They leave out anharmonicity, expansion, the glass transition and the configurational entropy.", "heat_capacity_j_per_g_k": {"100 K": 0.145, "150 K": 0.225, "200 K": 0.29, "250 K": 0.34, "300 K": 0.378, "400 K": 0.427, "500 K": 0.456, "600 K": 0.474}, "vibrational_entropy_at_300_k_j_per_k_and_mole_of_atoms": 18.2, "zero_point_energy_mev_per_atom": 74.6}, "vibrations": {"method": "Our sums over the same harmonic r²SCAN+rVV10 modes and Allen–Feldman diffusivities of our DFT code, with the cells pooled. A participation ratio is 1 where all atoms share a mode's energy equally.", "known_error": "They weren't checked against measurements. In four cells of various glasses, VASP's wavenumbers agreed within about 5 cm⁻¹ (root mean square). So small a cell describes the lowest band poorly, and overstates a localised mode's participation ratio.", "columns": ["per cent of the modes", "their mean diffusivity in mm²/s", "per cent of the conductivity at 300 K", "their mean participation ratio at Γ", "per cent of the infrared intensity at Γ, by the Born charges of every cell"], "by_wavenumber_per_cm": {"0 to 50": [1.5, 0.925, 5.4, 0.19, 0.1], "50 to 100": [6.1, 0.516, 12.1, 0.21, 0.7], "100 to 150": [8.0, 0.417, 12.6, 0.26, 1.3], "150 to 200": [8.1, 0.378, 11.1, 0.35, 3.2], "200 to 250": [8.2, 0.354, 10.2, 0.4, 5.2], "250 to 300": [7.9, 0.339, 8.9, 0.42, 8.8], "300 to 350": [7.3, 0.329, 7.6, 0.41, 9.0], "350 to 400": [7.1, 0.319, 6.7, 0.39, 9.1], "400 to 450": [7.0, 0.293, 5.7, 0.37, 9.7], "450 to 500": [6.3, 0.272, 4.4, 0.33, 8.3], "500 to 550": [6.0, 0.268, 3.8, 0.3, 8.8], "550 to 600": [5.1, 0.278, 3.0, 0.28, 7.1], "600 to 650": [4.2, 0.268, 2.2, 0.26, 8.8], "650 to 700": [3.7, 0.284, 1.8, 0.25, 5.1], "700 to 750": [3.7, 0.283, 1.6, 0.24, 4.2], "750 to 800": [3.1, 0.293, 1.2, 0.23, 4.0], "800 to 850": [2.9, 0.256, 0.9, 0.17, 3.1], "850 to 900": [2.1, 0.216, 0.5, 0.13, 1.5], "900 to 950": [1.1, 0.122, 0.1, 0.08, 1.1], "950 to 1000": [0.6, 0.109, 0.1, 0.05, 0.9]}}, "dielectric_response": {"method": "Perturbation theory in r²SCAN+rVV10 by our DFT code, on a shifted 2×2×2 mesh, with the ions' part from the harmonic modes at Γ. One soft mode can dominate that part in a cell, so these are medians over every cell.", "known_error": "These weren't themselves checked against measurements. In 356 oxide cells both constants were a median 2% above those of a method in VASP, whose static constant erred by about 25% against measured oxides. That one was 1.6 to 1.8 times too high for five of nine films with much La or Zr, and only 0.4 to 0.6 of the four highest measured constants, those of Nb₂O₅, SrTa₂O₆, LaLuO₃ and a bismuth borate.", "electronic_dielectric_constant": 4.2, "static_dielectric_constant": 18.5, "mean_born_charges_e": {"Al": 3.05, "Hf": 5.02, "O": -2.36, "Ta": 5.78, "Zr": 5.15}}, "run_times": ["r²SCAN+rVV10 relaxation, perturbation theory with a field and Allen–Feldman sums in our DFT code, 6 runs (100 to 102 atoms): 417 to 686 s each on 16 vCPUs (AMD EPYC)."]}